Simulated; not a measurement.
{"film": "amorphous In–Ga oxide (In:Ga = 1:2)", "defect": "one added H", "series": "Added H atoms in amorphous In–Ga oxide (In:Ga = 1:2), from site to site", "method": "Plane-wave PAW DFT in our DFT code, at the one k-point (¼, ¼, ¼) and at the film's own fixed lattice. r²SCAN found the structures, with the middle of a smooth cutoff at 330 eV in the searches and then at 540 eV. HSE06, DD-PBE0 and HISS are single points at those structures, at 510 eV. DD-PBE0 has 1/ε∞ = 0.284 of exact exchange, by the film's calculated ε∞, and HISS is a double range-separated hybrid. An even number of electrons was relaxed without spin, and then tested for a lower magnetic state in r²SCAN, but in the hybrids only at saddles with a narrow gap. \"HSE06, relaxed\" is no single point, but has each structure converged again in HSE06. At each charge DFT relaxed starting structures about the site, and for a full shell that stayed there a learned potential proposed more. The lowest form at the site was taken, which needn't be the lowest in the cell. Where hops were searched, it then settled, step by step, into any lower minimum that it reaches with its electrons kept, either over less than 0.2 eV or, if that minimum is no hop away, by a way no higher than its lowest hop. Values are for the settled form unless they say otherwise. H was searched throughout one sphere, of radius 3.5 Å about an O, so its forms lie at different places. At +1 it's a hydroxyl. At −1 it was searched as H⁻ on metal, and separately as a hydroxyl beside two electrons that metals trap within 4.2 Å of the H, and a level takes the lower of those in each method unless it says otherwise. That second search mostly began by drawing two metals together as the O between them made way. It had no learned potential, hops or settling, so how fast its form arises is unknown, and charge 0 wasn't started from it. A formation energy has the Fermi level at the conduction edge, counts O from ½O₂ and H from ½H₂ at rest, and has Kumagai and Oba's correction for a charge's images. A level (q/q′) is the Fermi level at which those charges tie. Levels are counted from the same method's conduction edge in the perfect cell, with its atoms at rest, so a negative one is in the gap and a positive one in the band. That edge is at Γ, from a 2×2×2 mesh. Electrons that spread over more than a quarter of the atoms are the band's, and give no value. Atoms' shares and charges, lengths and harmonic wavenumbers are r²SCAN's. A free energy adds the ideal gas and three modes for each atom that comes or goes, and no other change in the film's vibrations or edges. To see whether the glass itself had relaxed, each full shell's form was undone, with any missing O put back in the best of up to 25 holes. A form one hop away wasn't, and may include such a gain. It's the end of one of the lowest few hops, and others may end lower. In, Ga and Zn count as bonded to O within 2.65, 2.35 and 2.5 Å, and to H within 2.45, 2.2 and 2.25. A bond to O is broken or made if it passes that by 0.15 Å on both sides. Coordinates are in Å from the O, the vacant site, the H or the middle of two H.", "film's_making": "The film is modelled by 8 cubic, periodic and stoichiometric cells of 180 atoms, with no surface and no hydrogen of their own. A learned potential cooled each from a melt, at 10 K/ps from 1,900 to 700 K, at no pressure. r²SCAN relaxed the cells to zero pressure, though a cube keeps a shear stress of about 1 GPa, and aged them: it put a vacancy (neutral, and +2) or a proton at each O, or a hydride beside each metal atom, relaxed, undid that and relaxed again, and kept any form that was over 0.04 eV lower with no O–O or metal–metal bond. A wider search can still find lower ones. A sputtered or ALD film isn't made so, and its structure may differ.", "known_errors": "At 34 sites r²SCAN's search was repeated with twice the effort and another seed. Of their 60 forms, 49 kept their energy within 0.05 eV. Seven came out lower, by up to 0.4 eV (about 30% of r²SCAN's gap), and four higher, by up to 0.75. Forms in five compositions were relaxed again in cells eight times as large, in r²SCAN at the lower cutoff and with no new search. Some bare vacancies then gave their electrons to the band, and fell by 0.4 to 1.5 eV (30% of r²SCAN's gap or more), so the small cell can hold forms that a film wouldn't. They were all three neutral ones whose filled level lay within 0.3 eV of the conduction edge, three of 13 from there to 0.7, and seven of nine at +1 within 0.6, but none of 13 deeper forms. With electrons kept at the defect, 39 levels moved by 0.05 eV (root mean square; 4% of that gap), and 81 formation energies by 0.06, but 20 others, in which more than five atoms move over 0.5 Å, by 0.18 (15%). At the same structures, 16 r²SCAN levels differed in VASP by 0.04 eV, and 40 formation energies by 0.07 (root mean squares; 3 and 5% of the gap). From each method's conduction edge, 29 levels lay on average 0.57 eV higher in r²SCAN than in the RPA with G₀W₀'s edge, and 0.40 higher in HSE06 (19 and 14% of G₀W₀'s gap). DD-PBE0's and HISS's differed from the RPA's by 2 and 5% of it (root mean squares), though their gaps are 17% wider. Those tests were made before the hydroxyl was searched at −1. With about twice the starts its energy stayed within 0.05 eV at 17 of 24 sites, fell at six, by up to 0.3 eV (about 25% of r²SCAN's gap), and rose at one, by 0.4. A site then also starts from the whole cell's other minima, which lowered about one in eight, by a median of 0.3 eV and up to 1.2. Others may be missed by as much. In cells eight times as large, 20 forms with two electrons trapped beside one H were relaxed again too. Five of the nine whose filled level lay over r²SCAN's conduction edge or within 0.3 eV of it gave them to the band, but none of 11 deeper ones. With their electrons kept, their levels moved by 0.05 eV (root mean square; 3% of r²SCAN's gap). With the hydroxyl, 13 r²SCAN levels differed in VASP by 0.02 eV (2% of the gap), and 11 lay on average 0.57 eV over the RPA's, HSE06's 0.36 over, DD-PBE0's 0.04 under and HISS's 0.06 over (19, 12, 1 and 2% of G₀W₀'s gap). The correction for images puts its whole charge at the H, which by a model of two point charges lowers its level by about 0.02 eV.", "lab_check": "We found no measured thermodynamic level or formation energy of this defect in an amorphous film, so those and their trends with composition are unchecked. r²SCAN and HSE06 make H a shallow donor in crystalline ZnO, In₂O₃ and β-Ga₂O₃, as H or muonium is observed to be, while DD-PBE0 and HISS put its (+1/−1) level 0.3 eV under β-Ga₂O₃'s conduction edge. In dense amorphous InGaZnO₄ each method makes the lowest H⁺ stabler than the lowest H⁻ up to the conduction edge, in all eight cells, and in HSE06 no neutral atom was stable at any of 58 sites, as measured carriers and muons imply. A hydroxyl beside two trapped electrons, which was searched after that check, is stabler than the cell's lowest H⁺ at the edge in one of them in DD-PBE0 and HISS, and in none in r²SCAN or HSE06. With no bar set, H⁻'s filled level there (at the 50 or so sites where it stood out from the valence band) was on average 27% shallower in HSE06 than a measured state that grows with H but may be OH's, and 3 to 6% deeper in HISS and DD-PBE0. Five of hydrogen's harmonic wavenumbers in crystalline ZnO and In₂O₃ were 5.3% from measured ones in r²SCAN (root mean square, with the stretches' anharmonicity taken out), which just misses our bar of 5%. HSE06's gap of amorphous InGaZnO₄ is 21% under measured ones, and DD-PBE0's and HISS's are 8 to 9% over.", "cell": {"atoms": "In24 Ga48 O108", "side_Å": 13.18, "film's_density_g/cm³": 5.82}, "site": "cell 8, site 147, an O that was chosen at random, apart from its cell's others", "cell's_gap_eV": {"r²SCAN": 1.74, "HSE06": 2.8, "DD-PBE0": 3.84, "HISS": 3.78, "HSE06, relaxed": 2.84}, "calculated_static_permittivity_in_the_correction": 12.8, "charges": [{"charge": "+1", "starting_structures": "61, of which 17 went to another place or bonding", "hydrogen_is": "a hydroxyl", "hydrogen": [{"nearest_O_Å": 0.974, "next_O_Å": 2.04, "between_those_O_Å": 2.99, "nearest_O's_metals": "Ga at 1.85 Å (4 O), In at 2.15 Å (6 O)", "Bader_charge_e": 0.61}], "from_the_chosen_site_Å": 3.01, "film's_change": {"furthest_move": "In by 0.79 Å", "move_over_0.5_Å": "1 In, 1 Ga and 2 O", "bonds_broken": "3 In–O and 1 Ga–O", "bonds_made": "1 In–O"}, "atoms_within_3.5_Å_xyz": "H 0.00 0.00 0.00; O -0.56 -0.40 -0.69; O 1.49 0.54 1.27; Ga -0.61 -2.25 -0.72; O -0.72 2.41 -0.50; In -0.69 1.10 -2.23; In 2.21 -1.40 0.70; O 0.46 -2.62 0.69; O -1.14 0.77 2.68; In -2.05 1.97 1.00; O 2.50 -0.89 -1.44; O 1.33 1.62 -2.18; Ga 0.65 0.55 2.96; O -3.19 0.78 -0.34", "H's_wavenumbers_cm⁻¹": [3552, 1078, 629], "formation_energy_eV": {"r²SCAN": -0.42, "HSE06": -0.29, "DD-PBE0": 0.12, "HISS": -0.01, "HSE06, relaxed": -0.27}, "of_which_the_images'_correction_in_r²SCAN_eV": 0.11, "a_lower_form_one_hop_away": {"hop": "the proton moves to another O", "barrier_in_r²SCAN_eV": 0.35, "formation_energy_eV": {"r²SCAN": -0.74, "HSE06": -0.51, "DD-PBE0": -0.08, "HISS": -0.13, "HSE06, relaxed": -0.48}}}, {"charge": "0", "searched_without": "any start from the hydroxyl beside trapped electrons, which with one electron may be a form too, and the lowest", "starting_structures": "2, of which 2 gave electrons to the conduction band", "no_form": "r²SCAN found none here, and the hybrids weren't tried."}, {"charge": "−1", "searched_as": "H⁻ on metal", "starting_structures": "45, of which 5 went to another place or bonding and 13 gave electrons to the conduction band", "hydrogen_is": "H on metal", "hydrogen": [{"nearest_O_Å": 2.321, "its_metals": "Ga at 1.63 Å (4 O), Ga at 1.78 Å (4 O)", "Bader_charge_e": -0.48}], "from_the_chosen_site_Å": 1.94, "film's_change": {"furthest_move": "O by 0.89 Å", "move_over_0.5_Å": "2 O", "bonds_broken": "1 Ga–O", "bonds_made": "1 In–O"}, "atoms_within_3.5_Å_xyz": "H 0.00 0.00 0.00; Ga 0.53 -0.59 -1.42; Ga 0.48 0.50 1.64; O -0.55 -1.05 1.99; O 2.16 0.64 0.69; O -1.08 -0.03 -2.23; O 1.09 1.19 -2.14; O -0.79 1.92 1.71; O 0.12 -2.51 -1.03; Ga 2.09 1.83 -0.75; O -2.99 0.84 -0.11; Ga -2.08 2.32 0.37; O 2.41 -1.02 -1.75; In -0.11 -2.93 1.17; Ga -0.83 1.81 -2.53; O -1.16 2.97 -1.13; In -2.98 -0.62 -1.69", "H's_wavenumbers_cm⁻¹": [1846, 972, 714], "highest_filled_Kohn–Sham_level_with_over_8%_on_H,_where_near_or_over_the_valence_edge_eV": {"r²SCAN": -1.53, "HSE06": -2.47, "DD-PBE0": -3.48, "HISS": -3.33, "HSE06, relaxed": -2.47}, "formation_energy_eV": {"r²SCAN": 1.38, "HSE06": 1.21, "DD-PBE0": 0.76, "HISS": 0.81, "HSE06, relaxed": 1.19}, "of_which_the_images'_correction_in_r²SCAN_eV": 0.12, "to_add_for_a_free_energy_eV": {"for its H, against 0.05 bar of H₂": {"100 °C": 0.34}}}, {"charge": "−1", "searched_as": "a hydroxyl beside two trapped electrons", "starting_structures": "98, of which 39 gave electrons to the conduction band, 12 went to another place or bonding and 6 trapped their charge elsewhere in the film. The structure given was relaxed from a minimum of another search in this cell", "hydrogen_is": "a hydroxyl", "hydrogen": [{"nearest_O_Å": 0.986, "next_O_Å": 1.89, "between_those_O_Å": 2.8, "nearest_O's_metals": "Ga at 1.88 Å (4 O), Ga at 2.04 Å (5 O)", "Bader_charge_e": 0.61}], "trapped_electrons": {"of_the_highest_filled_level": "In with 4 O has 31% (and gains 0.84 e), In with 5 O has 10% (and gains 0.17 e)", "closest_of_those_metals": "In–In at 2.95 Å, against 3.58 in the perfect film"}, "from_the_chosen_site_Å": 2.86, "film's_change": {"furthest_move": "O by 2.06 Å", "move_over_0.5_Å": "8 O, 3 Ga and 3 In", "bonds_broken": "5 In–O and 4 Ga–O", "bonds_made": "5 In–O and 4 Ga–O"}, "atoms_within_3.5_Å_xyz": "H 0.00 0.00 0.00; O -0.08 0.86 0.48; O 0.68 -1.11 -1.36; Ga -1.85 1.27 0.94; In 1.10 1.18 -1.88; Ga 1.69 1.11 1.46; O -2.04 -1.60 -0.70; Ga -0.34 -2.56 -0.88; O 1.53 -0.64 2.17; O -2.21 -0.33 1.75; O 2.30 1.71 -0.20; In -0.40 -1.41 2.51; O 0.09 -2.91 1.00; O -2.78 1.57 -0.62; Ga 2.40 -1.83 -1.70; In -2.96 -0.12 -1.84", "H's_wavenumbers_cm⁻¹": [3329, 1052, 888], "trapped_electrons'_Kohn–Sham_level_eV": {"r²SCAN": -0.37, "HSE06": -0.89, "DD-PBE0": -1.77, "HISS": -1.32, "HSE06, relaxed": -1.04}, "formation_energy_eV": {"r²SCAN": 1.01, "HSE06": 0.84, "DD-PBE0": 0.44, "HISS": 0.63, "HSE06, relaxed": 0.81}, "of_which_the_images'_correction_in_r²SCAN_eV": 0.02, "relaxed_at_+1,_in_r²SCAN_at_the_lower_cutoff": {"over_the_form_given_at_+1_eV": 1.67, "film's_furthest_atom_from_its_first_place_Å": 2.08}}], "level_(+1/−1)_from_the_conduction_edge_eV": {"r²SCAN": 0.72, "HSE06": 0.57, "DD-PBE0": 0.16, "HISS": 0.32, "HSE06, relaxed": 0.54}, "that_level_with_each_form_at_−1_eV": {"searched as H⁻ on metal": {"r²SCAN": 0.9, "HSE06": 0.75, "DD-PBE0": 0.32, "HISS": 0.41, "HSE06, relaxed": 0.73}, "searched as a hydroxyl beside two trapped electrons": {"r²SCAN": 0.72, "HSE06": 0.57, "DD-PBE0": 0.16, "HISS": 0.32, "HSE06, relaxed": 0.54}}, "that_level_with_the_lower_forms_one_hop_away_eV": {"r²SCAN": 0.88, "HSE06": 0.68, "DD-PBE0": 0.26, "HISS": 0.38, "HSE06, relaxed": 0.64}, "stable_charge_at_the_conduction_edge,_before_any_hop": {"r²SCAN": "+1", "HSE06": "+1", "DD-PBE0": "+1", "HISS": "+1", "HSE06, relaxed": "+1"}, "those_methods_agree_on_it": true, "notes": ["In the first form at −1, the film doesn't go back once the defect is undone, but in r²SCAN stays 0.28 eV over where it began.", "In the second form at −1, the film doesn't go back once the defect is undone, but in r²SCAN stays 1.14 eV over where it began."], "note_on_the_runs": "A run of rough relaxations has up to four, with the time of all and the steps of the longest.", "run_times": ["rough r²SCAN relaxations of a search, in our DFT code, 31 runs (180 to 181 atoms): 55 to 474 s each on 8 vCPUs (AMD EPYC, Intel Xeon).", "relaxations with a learned potential, and not DFT, 2 runs (181 atoms): 7 to 8 s each on one shared H100.", "r²SCAN relaxation and single point, in our DFT code, 6 runs (180 to 181 atoms): 180 to 657 s each on 8 vCPUs (AMD EPYC, Intel Xeon).", "single points in HSE06, DD-PBE0, HISS, with the search for lower states, in our DFT code, 2 runs (181 atoms): 52 to 58 s each on one H100.", "HSE06 relaxation and single point, in our DFT code, 2 runs (181 atoms): 28 to 29 s each on one H100.", "r²SCAN force constants by finite differences, in our DFT code, 3 runs (181 atoms): 191 to 357 s each on 8 vCPUs (AMD EPYC).", "rough r²SCAN relaxations of a search, in our DFT code, 30 runs (180 to 181 atoms): 95 to 2,559 s each on 4 vCPUs (AMD EPYC, Intel Xeon).", "single points in HSE06, DD-PBE0, HISS, with the search for lower states, in our DFT code (181 atoms): 790 s on 16 vCPUs (AMD EPYC).", "HSE06 relaxation and single point, in our DFT code (181 atoms): 896 s on 16 vCPUs (Intel Xeon).", "the molecule H₂ in each method, in our DFT code (2 atoms): 43 s on one H200.", "single points in HSE06, DD-PBE0, HISS, with the search for lower states, in our DFT code (180 atoms): 38 s on one H200.", "HSE06 relaxation and single point, in our DFT code (180 atoms): 19 s on one H200.", "single points in r²SCAN, HSE06, DD-PBE0, HISS, with the search for lower states, in our DFT code (180 atoms): 131 s on one H200.", "single points in HSE06, with the search for lower states, in our DFT code (180 atoms): 2,797 s on 32 vCPUs (Intel Xeon)."]}